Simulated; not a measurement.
{"formula": "Ni2GeP", "space_group": "Pbcm", "property": "Bader charges", "method": {"name": "r²SCAN, with Bader's analysis of the density", "program": "our DFT code", "known_error": "In our tests on over 100 crystals, our DFT code's and VASP's mean charges of an element differed by 0.01 e in the median, and by about 0.3 e at most, in perchlorates, where our DFT code's match a calculation with all the electrons."}, "notes": ["Sites are numbered by element in the order of the structure's list, and are given only where an element's atoms differ by 0.05 e or more.", "A Bader charge is not an oxidation state: in a salt it's usually smaller, and in an alloy it also counts how the atoms share the space.", "Our own script averages the atoms' charges, and gives any maximum of the density on a bond between two like atoms of a non-metal or metalloid to those atoms.", "Electrons between the atoms, as in an electride, count as an atom's unless the density has a maximum there."], "values": {"mean_charges_e": {"Ni": 0.03, "Ge": 0.22, "P": -0.28}, "charges_of_unlike_sites_e": {"Ni1": 0.12, "Ni2": -0.05}, "mean_basin_volumes_Å3": {"Ni": 10.9, "Ge": 15.3, "P": 14.9}}, "structure": {"cell": {"a": 6.982, "b": 6.023, "c": 4.932}, "sites": [["Ni", "4c", 0.1054, 0.25, 0], ["Ni", "4c", 0.6497, 0.25, 0], ["Ge", "4d", 0.3808, 0.0937, 0.25], ["P", "4d", 0.1261, 0.5735, 0.25]], "relaxed_in": "r²SCAN", "starting_structure": "a calculated one from the Materials Project"}, "ground_state": {"method": "r²SCAN", "program": "our DFT code", "energy_above_hull_meV_per_atom": 30, "magnetic_order": "none"}, "notes_on_the_results": {"notes": ["The remaining notes are on the crystal's structure and ground state.", "The crystal's relaxation began in space group Pbca with 32 atoms in the primitive cell, and ended within 0.03 Å of the higher symmetry of space group Pbcm.", "Another structure of this formula, one from Alexandria in space group Pbca, lies 22 meV per atom below the crystal."]}, "run_times": {"this_property": ["Our DFT code, r²SCAN single point with Bader charges (16 atoms, 420 k-points): 19 s on 16 vCPUs (AMD EPYC)."]}}